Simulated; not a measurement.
{"molecule": "Sn(hmds)(OH)", "what": "The cross section and rate for the ionisation of (bis(trimethylsilyl)amido)(hydroxo)tin by electrons, with its polarisability, in the gas", "formula": "C6H19NOSi2Sn", "ligands": {"hmds": "bis(trimethylsilyl)amido", "OH": "hydroxo"}, "about": "Each species is calculated as one molecule in vacuum, in its lowest form found. Molecules are chosen to fill series, and some have never been made.", "series": ["The ions of Sn(OH)X, in the gas", "The ions of Sn(hmds)X, in the gas", "The ions of Sn(hmds)₂₋ₙ(OH)ₙ, in the gas"], "method": {"structure": "The lowest form found of the neutral, a singlet, from starts that the learned potential OrbMol-v2 proposed. It was relaxed in ωB97X-D3(BJ), in PySCF.", "cross_section": "The binary-encounter-Bethe (BEB) model of Kim and Rudd (Phys. Rev. A 50, 3954), a formula with no fitted constant, on the binding and kinetic energies of Hartree–Fock orbitals from PySCF 2.15.1. Those are in def2-TZVP. The level with the largest share (55%) of the orbital that ωB97X-D3(BJ)'s ion lacks is moved to ωB97M-V's vertical ionisation energy, as is any that lies above that, and the others keep Hartree–Fock's energies, which are often too deep. The rates depend strongly on those levels, so they're rougher than the peak. It's the total over all the ions that a collision gives, but leaves out excitation followed by autoionisation. Orbitals of like energies are listed together. Atoms beyond Ne have that basis uncontracted, and SBKJC core potentials, after Huo and Kim (Chem. Phys. Lett. 319, 576). Ionisation from those cores is left out.", "on_G₀W₀'s_levels": "The same sum, on ωB97X-D3(BJ)'s orbitals in that basis, with their binding energies from PySCF's G₀W₀ (density-fitted, by analytic continuation), and with no level moved. Each estimates a band of the photoelectron spectrum, without spin–orbit coupling, though beyond about 20 eV a real band often breaks up into satellites. Levels that DFT puts deeper than 40 eV only keep DFT's energies, and are marked so. A level's make-up is Löwdin's, in the free atoms' orbitals.", "dipole_and_polarisability": "ωB97M-V without its VV10 term, in PySCF, with all electrons in x2c-TZVPPall and diffuse functions. The polarisability is the electronic part alone, from the dipole in small static fields."}, "checks_against_measurements": ["On 13 measured peak cross sections of main-group molecules (etchants, CO2 and halides of Si, Ga, Ge and Sn), BEB on Hartree–Fock's levels is off by a mean of 1.54 Å² (20.6%), and it misses the limits that were set beforehand (20% in values, 50% in their differences, and 85% of those with the right sign). Its mean signed error is -9.8%, and its largest is 3.71 Å². Its differences between related molecules are 38% off, and 10 of the 11 that are clearly not zero have the right sign. On those 13, BEB on G₀W₀'s levels is off by 22.7%, and misses the limits too. On 7 more (alcohols, oxides of nitrogen and C2H2), which are too few to judge, the two are off by 12.5% and 20.6%, or 16.1% and 19.5% with a rough value for SiMe4.", "The rates, and the cross sections away from the peak, aren't checked.", "On 240 measured photoelectron bands up to 20 eV, of 50 small closed-shell molecules with no metal (matched in order), G₀W₀ is off by a mean of 0.24 eV (1.6%) and at most 1.0 eV, which passes the limit of 3% that was set beforehand. On 58 measured first bands of closed shells, many with heavy atoms, G₀W₀ is off by a mean of 0.15 eV (1.3%) and at most 0.5 eV, which passes the limit of 3% that was set beforehand. Radicals' aren't checked.", "On 16 measured polarisabilities (of hydrides, halides, three metallocenes and OsO4), ωB97M-V is off by a mean of 0.31 Å³ (3.6%), which passes the limit of 6% that was set beforehand, as do its trends. It had no case like this one, so this counts as unchecked."], "vertical_ionisation_energy_eV": {"ωB97M-V": 8.52, "PBE0-D3(BJ)": 8.17, "r²SCAN-D4": 7.99, "B2GP-PLYP-D3(BJ)": 8.56}, "Hartree–Fock_orbitals_[binding_eV,kinetic_eV,electrons]": [[9.2, 25.6, 2], [10.0, 35.7, 2, "moved to the ionisation energy"], [11.3, 29.6, 4], [11.5, 30.7, 2], [12.4, 32.3, 2], [12.8, 39.3, 2], [12.8, 45.0, 2], [13.3, 38.1, 2], [14.1, 27.5, 8], [14.6, 27.7, 6], [15.1, 26.0, 6], [15.5, 23.9, 4], [15.8, 24.4, 2], [16.5, 30.6, 2], [17.8, 25.8, 2], [18.3, 34.3, 2], [24.8, 33.0, 6], [25.1, 32.7, 2], [25.9, 30.3, 4], [29.5, 43.1, 2], [34.8, 71.4, 2], [304.5, 435.9, 12], [421.9, 601.9, 2], [558.5, 794.5, 2]], "BEB_cross_section_Å²": {"10 eV": 0.421, "12 eV": 1.34, "15 eV": 4.04, "20 eV": 11.3, "30 eV": 21.5, "50 eV": 29.5, "70 eV": 31.0, "100 eV": 29.9, "200 eV": 23.4, "500 eV": 13.5, "1000 eV": 8.16}, "its_peak": {"eV": 72, "Å²": 31.0}, "BEB_rate_coefficient_for_Maxwellian_electrons_m³_per_s": {"kT = 2 eV": {"value": 8.1e-16, "with_the_methods'_highest_and_lowest_ionisation_energies": [8e-16, 9.4e-16]}, "kT = 3 eV": {"value": 6.3e-15, "with_the_methods'_highest_and_lowest_ionisation_energies": [6.2e-15, 6.8e-15]}, "kT = 5 eV": {"value": 4.1e-14, "with_the_methods'_highest_and_lowest_ionisation_energies": [4.1e-14, 4.2e-14]}, "kT = 10 eV": {"value": 2.1e-13, "with_the_methods'_highest_and_lowest_ionisation_energies": [2.1e-13, 2.2e-13]}}, "on_G₀W₀'s_levels": {"G₀W₀_levels_[binding_eV,kinetic_eV,electrons,make-up]": [[8.8, 32.9, 2, "25% N 2p, 23% Sn 5s"], [9.1, 35.9, 2, "44% N 2p, 29% C 2p"], [10.5, 30.9, 4, "64% C 2p"], [10.6, 32.7, 2, "57% C 2p"], [11.0, 52.0, 2, "77% O 2p"], [11.4, 31.5, 2, "37% C 2p, 24% N 2p"], [11.6, 34.5, 2, "35% C 2p, 35% N 2p"], [12.0, 39.3, 2, "32% O 2p, 23% C 2p"], [13.3, 28.2, 8, "55% C 2p, 36% H 1s"], [13.6, 27.9, 6, "53% C 2p, 32% H 1s"], [14.1, 25.5, 6, "54% C 2p, 31% H 1s"], [14.5, 24.4, 6, "54% C 2p, 29% H 1s"], [15.1, 31.3, 2, "39% C 2p"], [16.1, 24.6, 2, "32% N 2p, 29% C 2p"], [16.6, 31.9, 2, "36% O 2p, 21% Sn 5s"], [21.7, 33.8, 6, "51% C 2s, 37% H 1s"], [22.2, 33.1, 4, "48% C 2s, 34% H 1s"], [22.7, 29.5, 2, "47% C 2s, 32% H 1s"], [24.6, 41.8, 2, "54% N 2s"], [29.5, 71.7, 2, "74% O 2s"], [278.6, 435.5, 12, "99% C 1s", "DFT's"], [390.8, 601.4, 2, "100% N 1s", "DFT's"], [522.2, 793.9, 2, "100% O 1s", "DFT's"]], "BEB_cross_section_Å²": {"10 eV": 0.358, "12 eV": 1.72, "15 eV": 5.7, "20 eV": 14.2, "30 eV": 25.5, "50 eV": 33.8, "70 eV": 35.1, "100 eV": 33.6, "200 eV": 26.0, "500 eV": 14.9, "1000 eV": 8.96}, "its_peak": {"eV": 68, "Å²": 35.1}, "BEB_rate_coefficient_for_Maxwellian_electrons_m³_per_s": {"kT = 2 eV": 1e-15, "kT = 3 eV": 8e-15, "kT = 5 eV": 5.1e-14, "kT = 10 eV": 2.6e-13}, "agreement": "Its first level, at 8.78 eV, is 3% above ωB97M-V's vertical ionisation energy. Its peak is 13% above that on Hartree–Fock's levels, and its rate at kT = 3 eV is 27% above theirs."}, "in_ωB97M-V": {"dipole_moment_D": 1.88, "mean_polarisability_Å³": 25.8}, "atoms_in_ωB97X-D3(BJ)_Å": "Sn 0.000 0.000 0.000; C 0.758 0.741 4.738; Si -0.123 -0.048 3.278; C 0.628 -1.754 3.079; C -1.942 -0.183 3.678; N 0.133 0.881 1.825; Si 0.354 2.598 1.830; C 0.248 3.244 0.064; C 2.025 3.125 2.490; C -1.004 3.446 2.803; H 1.849 0.760 4.586; H 0.558 0.132 5.635; H 0.422 1.765 4.955; H 0.569 -2.304 4.033; H 0.099 -2.342 2.316; H 1.694 -1.683 2.804; H -2.386 0.813 3.836; H -2.105 -0.776 4.593; H -2.468 -0.671 2.844; H 0.334 4.343 0.087; H -0.714 3.008 -0.421; H 1.059 2.868 -0.581; H 2.159 4.212 2.359; H 2.836 2.617 1.942; H 2.146 2.898 3.558; H -1.991 3.205 2.376; H -0.876 4.540 2.770; H -1.015 3.142 3.861; O -1.371 -1.338 0.562; H -1.623 -1.954 -0.135", "run_times": ["ωB97X-D3(BJ) relaxations of a neutral species, with its vibrations, and its single points in four functionals and with spin–orbit coupling, and its ions at that structure, its Hartree–Fock orbitals and its dipole in small fields, in PySCF (30 atoms): 2,649 s on 16 vCPUs (Intel Xeon).", "ωB97X-D3(BJ) single points of a neutral and its cation, with the neutral's Hartree–Fock orbitals and G0W0 levels, in PySCF (30 atoms): 480 s on 16 vCPUs (AMD EPYC)."]}